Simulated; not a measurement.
{"formula": "LaAlMoO6", "space_group": "P312", "property": "band gap under pressure", "method": {"name": "r²SCAN, from cells of slightly less and more volume with the shape and atoms relaxed, at 0 K", "program": "dft", "known_error": "In our tests of r²SCAN on nine mostly stiff crystals without moments, the gap's dE/d ln V was on average 1.0 eV from the measured one and its dE/dP 7 meV per GPa, though a soft crystal's error per GPa can be many times that."}, "notes": ["The remaining notes are on the crystal's structure and ground state.", "The gap in r²SCAN is typically 20 to 30% too narrow, by our tests."], "caution": "Some of these results are doubtful; see the notes after them.", "structure": {"cell": {"a": 5.056, "c": 5.174}, "sites": [["La", "1a", 0, 0, 0], ["Al", "1d", "1/3", "2/3", 0.5], ["Mo", "1f", "2/3", "1/3", 0.5], ["O", "6l", 0.0021, 0.3816, 0.7061]], "relaxed_in": "r²SCAN", "starting_structure": "a calculated one from the Alexandria database"}, "values": {"gap_slope_with_pressure_meV_per_GPa": 0.5, "gap_slope_with_log_volume_eV": -0.07, "least_direct_gap_slope_with_log_volume_eV": -0.07, "hydrostatic_bulk_modulus_GPa": 146}, "ground_state": {"method": "r²SCAN", "program": "dft", "energy_above_hull_meV_per_atom": 69, "band_gap_eV": 2.65, "magnetic_order": "none"}, "notes_on_the_results": {"notes": ["With 2% less and more volume (steps of 0.02 in ln V), and the shape and atoms relaxed, the pressure changes by +3.04 and −2.81 GPa, which is a bulk modulus of 146 GPa. Each 1% of volume changes a by 0.23% and c by 0.53%.", "The r²SCAN gap changes by +2 meV when squeezed and by −1 meV when stretched, so dE/d ln V is −0.07 eV and dE/dP is 0.5 meV per GPa.", "The gap stays direct, so the least direct gap has nearly the same slope.", "A slope of under 1 eV in the volume is within the method's error, so even its sign is unsure."]}, "run_times": {"this_property": ["r²SCAN relaxation in a fixed cell, 5 runs (9 atoms, 448 k-points): from 8 s (2 steps) to 12 s (4 steps) on 16 vCPUs (AMD EPYC), summing to 48 s.", "r²SCAN single point with band energies, 3 runs (9 atoms, 96 k-points, bands at 34 k-points): 12 to 16 s each on 4 vCPUs (AMD EPYC), summing to 43 s.", "Together these used 16 vCPU-minutes."]}}